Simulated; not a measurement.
{"formula": "MgFe3Cr8O16", "space_group": "P-4m2", "property": "relaxed structure and formation energy", "method": {"name": "r²SCAN+U (U = 2.5 eV on Fe and 1 eV on Cr)", "program": "dft", "known_error": "On oxides and halides with a U in our tests, it missed measured formation enthalpies by 0.03 eV per atom and volumes by 1% on average. Its competing phases and elements may have used any of our builds. Put on one zero, their energies agreed within 0.13 meV per atom in nine of ten, but about one magnetic run in fifty ended in another state."}, "notes": ["A learned potential took the relaxation's first steps, and DFT finished it. No distortion of lower symmetry was looked for, except any that an order of spins or orbitals brings, so the crystal may be unstable against one.", "The hull is built from a list of measured and predicted phases of these elements, in the same method. Most of those were relaxed by a learned potential and then loosely by DFT, which in a few left the potential's cell as it was.", "The energies of the metals with a U, and of O₂, F₂ and Cl₂, each have a shift that is fitted to measured formation enthalpies.", "A label such as Fe1 counts that element's sites, in the structure's order.", "The formation energy is relative to hcp Mg, Fe's fitted energy, Cr's fitted energy and O₂'s fitted energy.", "Our list of phases has no other structure of this formula, so none was compared.", "The relaxed crystal is itself among the listed phases, one from the Materials Project.", "In our tests on oxides, the gap in r²SCAN with a U missed measured ones by 0.5 eV on average, and was about as often too wide as too narrow.", "r²SCAN+U can choose the wrong magnetic order, or give one to a crystal that really has none."], "caution": "Some of these results are doubtful; see the notes after them.", "values": {"formation_energy_eV_per_atom": -2.279, "energy_above_hull_meV_per_atom": 0, "band_gap_eV": 2.01, "density_g_per_cm3": 4.87, "volume_Å3_per_atom": 10.52, "magnetic_order": "ferrimagnetic", "kind_of_order_is_decided_in_this_method": false, "net_moment_μB_per_formula_unit": 0.0, "dimensions_of_bonding": 3, "is_polar": false, "nearest_neighbours_Å": {"Mg–O": 1.97, "Cr–O": 1.99, "Fe–O": 2.0}, "neighbours": {"Mg": "4 O at 1.97 Å [MgO₄ tetrahedron]", "Fe1 and Fe2": "4 O at 2.00 Å [FeO₄ tetrahedron]", "Cr1 and Cr2": "6 O at 1.99 to 2.01 Å [CrO₆ octahedron, angles 83 to 97°]", "O1, O3 and O4": "3 Cr at 1.99 to 2.00 Å and 1 Fe at 2.00 Å", "O2": "1 Mg at 1.97 Å and 3 Cr (2 at 2.00 and 1 at 2.01 Å)"}, "shortest_distances_of_other_pairs_Å": {"Cr–Cr": 2.93, "Fe–Cr": 3.45, "Mg–Cr": 3.46, "Fe–Fe": 3.62, "Mg–Fe": 3.64}, "lowest_mixture_of_other_formulas": [{"formula": "FeCr2O4", "space_group": "I4_1/amd", "share_of_atoms": 0.75, "formation_energy_eV_per_atom": -2.165}, {"formula": "MgCr2O4", "space_group": "Fd-3m", "share_of_atoms": 0.25, "formation_energy_eV_per_atom": -2.621, "structure_is_from": "the Materials Project"}], "energy_above_that_mixture_meV_per_atom": 0}, "structure": {"cell": {"a": 5.89, "c": 8.49}, "sites": [["Mg", "1a", 0, 0, 0], ["Fe", "1c", 0.5, 0.5, 0.5], ["Fe", "2g", 0, 0.5, 0.2517], ["Cr", "4j", 0.2498, 0, 0.3735], ["Cr", "4k", 0.249, 0.5, 0.8758], ["O", "4j", 0.227, 0, 0.6088], ["O", "4j", 0.2697, 0, 0.1375], ["O", "4k", 0.227, 0.5, 0.6409], ["O", "4k", 0.2722, 0.5, 0.1101]], "relaxed_in": "r²SCAN+U (U = 2.5 eV on Fe and 1 eV on Cr)", "before_relaxation": {"source": "a calculated one from the Materials Project", "space_group": "P-4m2", "cell": {"a": 6.053, "c": 8.51}, "sites": [["Mg", "1a", 0, 0, 0], ["Fe", "1c", 0.5, 0.5, 0.5], ["Fe", "2g", 0, 0.5, 0.25], ["Cr", "4j", 0.2498, 0, 0.3747], ["Cr", "4k", 0.2491, 0.5, 0.8752], ["O", "4j", 0.2234, 0, 0.6129], ["O", "4j", 0.2727, 0, 0.136], ["O", "4k", 0.2236, 0.5, 0.6377], ["O", "4k", 0.2768, 0.5, 0.1132]]}}, "notes_on_the_results": {"notes": ["Through its 4 O, Mg shares corners with 12 Cr. Through its 4 O, each Fe shares corners with 12 Cr. Through its 6 O, Cr1 shares edges with 6 Cr, and corners with 1 Mg and 5 Fe. Through its 6 O, Cr2 shares edges with 6 Cr, and corners with 2 Mg and 4 Fe.", "The magnetic order is undecided, since the states that were compared may fill their orbitals differently.", "In its magnetic order, a distortion strains the crystal by up to 0.3% and shifts atoms by up to 0.02 Å, which is averaged out in the structure that is given.", "Occupations of the d shells' natural orbitals, out of 1 for each spin, with U = 1 eV on Cr and 2.5 eV on Fe: Fe1, majority 1.00 × 2, 0.99 × 3 and minority 0.98, 0.10, 0.09, 0.07, 0.04; Fe2, majority 1.00, 0.99 × 4 and minority 0.98, 0.10, 0.09, 0.07, 0.04; Cr1, majority 0.98 × 3, 0.31, 0.30 and minority 0.24 × 2, 0.09 × 3; Cr2, majority 0.98 × 3, 0.31, 0.30 and minority 0.24 × 2, 0.09 × 3.", "The electrons with a U may settle in several states, and this is the lowest that a search found in this cell.", "Whether the band gap is direct is left open, since the calculated cell is nearly 2 copies of a smaller one, whose bands it folds together."]}, "run_times": {"relaxation_and_ground_state": ["The learned potential PET-OMat, first guess at the structure, which DFT may not use (28 atoms): 15 s on 4 vCPUs (AMD EPYC).", "r²SCAN+U single point, 36 runs (spin-polarised): from 17 s to 94 s (both of those: 28 atoms, 36 k-points, light settings) on 4 vCPUs, summing to 22 min.", "r²SCAN+U single point, 56 runs (spin-polarised): from 9 s (28 atoms, 36 k-points, light settings) to 36 s (28 atoms, 140 k-points) on 16 vCPUs, summing to 19 min.", "r²SCAN+U single point, 4 runs (28 atoms, spin-polarised): from 3 s (36 k-points, light settings) to 6 s (150 k-points) on one H100 GPU, summing to 16 s.", "r²SCAN+U search for the lowest filling of the orbitals, 2 runs (28 atoms, 8 k-points, spin-polarised, light settings): 55 s to 13 min each on 4 vCPUs (Intel Xeon Platinum 8259CL).", "r²SCAN+U relaxation, 4 runs (spin-polarised, 5 steps): from 48 s (28 atoms, 36 k-points) to 1.9 min (56 atoms, 16 k-points) on 4 vCPUs, summing to 5.2 min.", "r²SCAN+U relaxation, 2 runs (28 atoms, 36 k-points, spin-polarised, 5 steps): 23 to 24 s each on 16 vCPUs (AMD EPYC).", "r²SCAN+U single point (28 atoms, 36 k-points, light settings): 43 s on 4 vCPUs (Intel Xeon Platinum 8488C).", "r²SCAN+U single point with band energies, 2 runs (28 atoms, 150 k-points, spin-polarised): 58 s (bands at 10 k-points) and 88 s (bands at 78 k-points) on 16 vCPUs.", "r²SCAN+U single point with band energies (28 atoms, 150 k-points, bands at 21 k-points, spin-polarised): 2.3 min on 4 vCPUs (AMD EPYC).", "Together these used 8.8 vCPU-hours and 16 s of an H100."]}}